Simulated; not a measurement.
{"formula": "Ba2AcIrO6", "space_group": "C2/m", "property": "electric field gradients and quadrupole couplings", "method": {"name": "r²SCAN", "program": "dft", "known_error": "These runs use the DFT code's usual PAW data, as the ground state did."}, "notes": ["The gradients are for atoms at rest. Vzz is the tensor's principal value of largest size. A coupling is the size of eQVzz/h, for the isotope's tabulated quadrupole moment Q (Stone, IAEA, INDC(NDS)-0833, 2021). A site's number counts its element's sites in the structure's order.", "Spin–orbit coupling is left out, which can move the gradients at and beside Ir. In our tests it moved some heavy elements' by next to nothing, and Bi's in Bi₂Se₃ by over half.", "We haven't compared a gradient at Ac with measurement, so the known error doesn't cover it.", "The gradients are those of the magnetic state, whose order, uneven filling of the orbitals or slight distortion can give a site a gradient or an asymmetry that the structure's symmetry forbids. Where it makes a site's atoms differ, the largest is given. An NQR line leaves out the hyperfine field of that order, which would split it.", "The gradient at Ir depends on how its open d shell is filled, which spin–orbit coupling, left out here, can change. In our tests on four salts of Fe with nearly degenerate d orbitals, the splittings were mostly 1.6 to 3 times too large.", "The remaining notes are on the crystal's structure and ground state.", "The ground state's two gaps alone don't show whether spin–orbit coupling has inverted the bands.", "The magnetic orders were compared without spin–orbit coupling, which is strong on Ir, and can change which is lowest.", "r²SCAN can choose the wrong magnetic order, or give one to a crystal that really has none."], "caution": "The crystal's structure or ground state is in some doubt; see the notes after the results.", "values": {"sites": {"Ba": {"Vzz_1e21_V_per_m2": -2.35, "asymmetry": 0.26, "isotope": "137Ba", "quadrupole_coupling_size_MHz": 13.4, "highest_NQR_line_MHz": 6.78}, "Ac": {"Vzz_1e21_V_per_m2": -14.3, "asymmetry": 0.22}, "Ir": {"Vzz_1e21_V_per_m2": 25.6, "asymmetry": 0.03, "Vzz_axis": "towards a neighbouring O", "isotope": "191Ir", "quadrupole_coupling_size_MHz": 505, "highest_NQR_line_MHz": 253}, "O1": {"Vzz_1e21_V_per_m2": 5.13, "asymmetry": 0.26, "isotope": "17O", "quadrupole_coupling_size_MHz": 3.17, "highest_NQR_line_MHz": 0.939}, "O2": {"Vzz_1e21_V_per_m2": 7.27, "asymmetry": 0.44, "isotope": "17O", "quadrupole_coupling_size_MHz": 4.5, "highest_NQR_line_MHz": 1.3}}}, "structure": {"cell": {"a": 10.481, "b": 6.118, "c": 6.236, "beta": 125.05}, "sites": [["Ba", "4i", 0.2438, 0, 0.7327], ["Ac", "2a", 0, 0, 0], ["Ir", "2d", 0, 0.5, 0.5], ["O", "4i", 0.2829, 0, 0.2147], ["O", "8j", 0.0394, 0.2694, 0.3163]], "relaxed_in": "r²SCAN", "starting_structure": "a guess, made by putting other elements into another crystal's structure, and relaxing or resizing it with learned potentials"}, "ground_state": {"method": "r²SCAN", "program": "dft", "energy_above_hull_meV_per_atom": 4, "magnetic_order": "antiferromagnetic"}, "notes_on_the_results": {"notes": ["By Löwdin's projections in the DFT code, Ir's d orbitals hold 6.72 electrons, and dxy + dx²−y² − (dxz + dyz)/2 − dz² is +0.55, with z along the axis of Vzz. These counts move charge from anions to cations, so they compare only between sites with like neighbours, and to about 0.03 electron. A positive imbalance makes Vzz more positive, but uneven p orbitals, which aren't counted, often outweigh it.", "The gradient at Ir is less sure than the known error says.", "The remaining notes are on the crystal's structure and ground state.", "Without a U, the gap in r²SCAN of a compound with moments on an open d shell can be several times too narrow.", "By the formula's charges, its Ir has four 5d electrons, and in an octahedron spin–orbit coupling usually leaves such an ion with no moment (J = 0). So the real crystal may well have no moments on Ir, and no order of them. In our tests K₂OsBr₆ and Ba₂YIrO₆ kept their moments even with the coupling, though both are really non-magnetic (Warzanowski et al., doi:10.1103/PhysRevB.108.125120, 2023; and Hammerath et al., arXiv:1707.06027, 2017)."]}, "run_times": {"this_property": ["r²SCAN single point with electric field gradients (20 atoms, 108 k-points, spin-polarised): 3.3 min on 4 vCPUs (Intel Xeon).", "r²SCAN single point (20 atoms, 108 k-points, spin-polarised): 52 s on 16 vCPUs (Intel Xeon).", "Together these used 27 vCPU-minutes."]}}